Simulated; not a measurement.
{"formula": "RbVF4·2H2O", "space_group": "C2/c", "property": "effective masses", "method": {"name": "r²SCAN+U without spin–orbit coupling or phonons, as the bare bands' conductivity masses, averaged over each edge's carriers at 300 K", "program": "The DFT code and BoltzTraP2 26.3.1"}, "notes": ["A carrier's mass is the harmonic mean over directions.", "The distance to the next band is the least at one k-point, among the states within 0.1 eV of the edge.", "A density-of-states mass is that of one band with both spins which would hold as many carriers.", "The moments are held in their order, which a real crystal may have lost at 300 K. Another order, even of nearly the same energy, can halve or double a heavy mass.", "Values are capped at 50 mₑ. A heavier mass is only rough, and the interpolation's noise can make it far too light.", "These masses can depend strongly on the U, and with the same U two codes differed by a quarter in one of our tests. Real carriers in such a crystal may hop as small polarons, which are left out.", "Coordinates of k are in the reciprocal axes of the conventional cell.", "The remaining notes are on the crystal's structure and ground state.", "In our tests on five chlorides and bromides, the gap in r²SCAN with a U was up to 1.5 eV too narrow. We have tested no fluoride, whose gap may be several eV too narrow.", "r²SCAN+U can choose the wrong magnetic order, or give one to a crystal that really has none."], "caution": "Some of these results are doubtful; see the notes after them.", "structure": {"cell": {"a": 11.961, "b": 6.289, "c": 9.123, "beta": 124.83}, "sites": [["Rb", "4e", 0, 0.2208, 0.25], ["V", "4c", 0.25, 0.25, 0], ["O", "8f", 0.1291, 0.3667, 0.7402], ["H", "8f", 0.0483, 0.2819, 0.6523], ["H", "8f", 0.177, 0.4063, 0.6846], ["F", "8f", 0.0905, 0.1613, 0.9846], ["F", "8f", 0.2388, 0.4733, 0.5787]], "relaxed_in": "r²SCAN+U (U = 1 eV on V)", "starting_structure": "a measured one from the Crystallography Open Database"}, "values": {"electron_mass_mₑ": "over 50", "electron_masses_by_direction_mₑ": {"at 2° from a": "over 50", "along b": "over 50", "at 2° from the normal to the ab plane": "over 50"}, "electron_density_of_states_mass_mₑ": 34, "effective_density_of_conduction_states_at_300_K_per_cm3": 4.9e+21, "conduction_bottom_at": "Γ", "distance_to_the_next_conduction_band_of_its_spin_eV": 0.0, "distance_to_the_conduction_bottom_of_the_other_spin_eV": 1.25, "hole_mass_mₑ": "over 50", "hole_masses_by_direction_mₑ": {"along b": "over 50", "at 5° from the normal to the ab plane": "over 50", "at 5° from a": "over 50"}, "hole_density_of_states_mass_mₑ": 24, "effective_density_of_valence_states_at_300_K_per_cm3": 3e+21, "valence_top_at": "zone-boundary point k = (0.5, 0.5, −0.5)", "distance_to_the_next_valence_band_of_its_spin_eV": 0.0, "distance_to_the_valence_top_of_the_other_spin_eV": "over 3"}, "ground_state": {"method": "r²SCAN+U", "program": "dft", "energy_above_hull_meV_per_atom": 0, "magnetic_order": "ferromagnetic", "kind_of_order_is_decided_in_this_method": false}, "notes_on_the_results": {"notes": ["The conduction band comes within 0.02 eV of its bottom at the zone-boundary point k = (0.5, 0.5, −0.5) too.", "Electrons, whose edge lies at Γ: 660 mₑ at 2° from a, 1000 along b and 1300 at 2° from the normal to the ab plane, with a harmonic mean of 920. Their band comes within 0.02 eV of that edge at the zone-boundary point k = (0.5, 0.5, −0.5), where the gap counts as direct. Their density-of-states mass, that of one band with both spins which would hold as many carriers as all their valleys do, is 33.5 mₑ. Two bands of one spin meet at the edge. The other spin's edge lies about 1.25 eV higher.", "Holes, whose edge lies at the zone-boundary point k = (0.5, 0.5, −0.5): 120 mₑ along b, 130 at 5° from the normal to the ab plane and 280 at 5° from a, with a harmonic mean of 150. Their density-of-states mass, that of one band with both spins which would hold as many carriers as all their valleys do, is 24.2 mₑ. At the edge's own wavevector, the next band of its spin lies 0.02 eV lower. Among the states within 0.1 eV of the edge, that vertical distance falls to zero. The other spin's edge lies about 3.12 eV lower.", "The gap of these bands, 1.99 eV, is well under HSE06's, 3.73, but HSE06 can overstate the gaps of such compounds, so either may be the nearer.", "The remaining notes are on the crystal's structure and ground state.", "The magnetic order is undecided, since the lowest states are too close to rank with confidence."], "on_the_method": {"known_error": "We have no test on magnets or on bands as narrow as its electrons' and holes', whose masses depend strongly on the functional and the U, and whose real carriers often hop as small polarons."}}, "run_times": {"this_property": ["r²SCAN+U single point with band energies, 4 runs (24 atoms, 144 k-points, spin-polarised): from 21 s (bands at 60 k-points) to 58 s (bands at 320 k-points) on 16 vCPUs (AMD EPYC), summing to 2.5 min.", "BoltzTraP2, band interpolation and Boltzmann transport (24 atoms, 6 bands, 173 irreducible k-points): 4 s on 4 vCPUs (AMD EPYC).", "Together these used 41 vCPU-minutes."]}}